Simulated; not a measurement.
{"formula": "Sr2RuGa3", "space_group": "P6_3/mmc", "property": "Bader charges", "method": {"name": "r²SCAN, with Bader's analysis of the density", "program": "our DFT code", "known_error": "In our tests on over 100 crystals, our DFT code's and VASP's mean charges of an element differed by 0.01 e in the median, and by about 0.3 e at most, in perchlorates, where our DFT code's match a calculation with all the electrons."}, "notes": ["A Bader charge is not an oxidation state: in a salt it's usually smaller, and in an alloy it also counts how the atoms share the space.", "Our own script averages the atoms' charges, and gives any maximum of the density on a bond between two like atoms of a non-metal or metalloid to those atoms.", "Electrons between the atoms, as in an electride, count as an atom's unless the density has a maximum there."], "values": {"mean_charges_e": {"Sr": 1.27, "Ru": -1.05, "Ga": -0.5}, "mean_basin_volumes_Å3": {"Sr": 18.9, "Ru": 24.4, "Ga": 22.5}}, "structure": {"cell": {"a": 5.85, "c": 8.76}, "sites": [["Sr", "4f", "1/3", "2/3", 0.0485], ["Ru", "2a", 0, 0, 0], ["Ga", "6h", 0.8502, 0.7004, 0.25]], "relaxed_in": "r²SCAN", "starting_structure": "a calculated one from the Alexandria database"}, "ground_state": {"method": "r²SCAN", "program": "our DFT code", "energy_above_hull_meV_per_atom": 63, "magnetic_order": "none"}, "run_times": {"this_property": ["Our DFT code, r²SCAN single point with Bader charges (12 atoms, 486 k-points): 31 s on 4 vCPUs (AMD EPYC)."]}}